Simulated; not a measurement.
{"formula": "ZnSiAsP", "space_group": "I2_12_12_1", "property": "point defect", "of": {"defect": "P on As's site"}, "method": {"name": "r²SCAN supercell at one k-point, searched from several starting structures in PBEsol, corrected for its size, and set against HSE06's band edges", "program": "VASP 6.6.1, with our DFT code for the band edges and the permittivity, and pydefect 0.10.1 for the correction"}, "notes": ["An electron that might trap itself beside it wasn't sought. Only the nearest neighbours are listed, so longer bonds may be left out.", "The remaining notes are on the crystal's structure and ground state.", "The gap in r²SCAN is typically 20 to 30% too narrow, by our tests."], "values": {"host_band_gap_eV": 1.81, "stable_charges": [0], "transition_levels": [], "formation_energy_with_fermi_level_at_valence_band_top_eV": {"0": -0.05}, "formation_energy_with_fermi_level_in_mid_gap_eV": -0.05, "growth_for_these_energies": {"favours_the_defect": "most", "chemical_potentials_from_elements_at_0_K_eV": {"P": -0.25, "As": 0.0}, "in_equilibrium_with": ["the phases into which the crystal would decompose, in its place", "solid ZnSiAs₂ from the Materials Project", "solid ZnSiP₂ from the Materials Project"]}}, "structure": {"cell": {"a": 5.471, "b": 5.509, "c": 10.694}, "sites": [["Zn", "4c", 0, 0.25, 0.1175], ["Si", "4c", 0, 0.25, 0.6213], ["As", "4a", 0.26, 0, 0.25], ["P", "4b", 0.25, 0.5197, 0]], "relaxed_in": "r²SCAN", "starting_structure": "a calculated one from the Materials Project"}, "ground_state": {"method": "r²SCAN", "program": "our DFT code", "energy_above_hull_meV_per_atom": 8, "magnetic_order": "none"}, "notes_on_the_results": {"notes": ["Charges from +2 to −2 were calculated, in a supercell of 48 atoms whose images lie 10.2 Å apart. There, at one mean-value k-point, away from Γ, VASP relaxed 15 defect structures with PBEsol, and then, with r²SCAN, the best at each charge that the defect held. A relaxation stops, often at its first step in the second functional, once it is predicted to gain under 4 meV more in the first or 8 meV in the second, and that gain is counted. One that runs out of steps may have up to 50 meV left. The size correction (after Kumagai and Oba) uses a static permittivity of 11.9.", "Aligned by the mean electrostatic potential, HSE06's valence-band top lies 0.27 eV below r²SCAN's, and its conduction-band bottom 0.13 eV above r²SCAN's, whose gap is 1.41 eV with the supercell's settings. Unless it is said below, a deep level stays put while those edges move, so its depth changes by that edge's shift.", "The defect is neutral at every Fermi level, with no level in the gap.", "At a charge of 0, it has 2 Si at 2.27 Å and 2 Zn at 2.37 Å, where As had 2 Si at 2.35 Å and 2 Zn at 2.44 Å.", "These energies put the crystal 8 meV per atom above its competing phases of other formulas, which is within the functional's error, so it is taken as level with them, which narrows the chemical potentials' range or fixes them.", "When neutral it costs about nothing, so it mixes freely with the host."], "on_the_method": {"known_error": "This sort of defect wasn't checked systematically, but donors' levels deeper than 0.1 eV were 0.4 eV from measured ones on average, and anion vacancies' 0.6 eV; formation energies were 0.5 eV off for Schottky and Frenkel pairs, nearly all in halides, and a like calculation of neutral oxygen vacancies was 0.8 eV off."}}, "run_times": {"this_property": ["Our DFT code, r²SCAN single point (8 atoms, 72 k-points): 11 s on 4 vCPUs (Intel Xeon Platinum 8259CL).", "Our DFT code, HSE06 single point with band energies (8 atoms, 5×5×5 k-mesh, bands at 3 k-points): 69 s on 16 vCPUs (AMD EPYC).", "Our DFT code, r²SCAN single point with band energies (8 atoms, 128 k-points, bands at 4 k-points): 10 s on 4 vCPUs (AMD EPYC).", "Our DFT code, r²SCAN DFPT Γ-point phonons, permittivity and Born charges with their ground state (8 atoms, 128 k-points, 432-point k-mesh for the density and further k-points of its own for the field's response): 43 s on 16 vCPUs (AMD EPYC).", "pydefect, finite-size charge corrections, 12 runs: 2 to 3 s each on 4 vCPUs, summing to 26 s.", "Its runs, timed or not, include those on the perfect crystal, and any on an element, but not those behind its hull of competing phases."]}}